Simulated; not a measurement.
{"formula": "BaSeF6", "space_group": "R-3m", "property": "surface energy and band edges", "of": {"face": "(1 1 -2 0)", "termination": "2 F, with BaSeF2 at 1.33 Å beneath it as cut"}, "method": {"name": "r²SCAN on a slab, with HSE06 for the band edges that are marked so", "program": "dft", "known_error": "In our tests on ten faces, ionisation energies were on average 0.4 eV off in HSE06 and 0.8 in r²SCAN, and up to 1.1 and 1.7 too low (MgO), and seven faces' affinities 0.3 and 0.4 eV off on average, and up to 0.9 and 1.2; the surface energy is untested."}, "notes": ["The band edges are the crystal's own, and leave out the face's states in the gap.", "The cut breaks 12.6 Ba–F (2.80 Å) bonds per nm², for the two new faces together.", "The slab is bare and stoichiometric. A learned potential (PET-OMat) chose its cut and starting positions, from which r²SCAN relaxed it, with its middle held. A reconstruction may have been missed.", "The remaining notes are on the crystal's structure and ground state.", "The gap of a halide in r²SCAN is typically 25 to 35% too narrow, by our tests."], "caution": "Some of these results are doubtful; see the notes after them.", "values": {"surface_energy_J_per_m2": 0.16, "ionisation_energy_eV": 6.86, "electron_affinity_eV": 2.4, "ionisation_energy_hse06_eV": 7.5, "electron_affinity_hse06_eV": 2.05, "gap_at_face_eV": 4.27, "empty_surface_states_below_conduction_bottom_eV": 0.19, "tensile_surface_stress_averaged_over_directions_N_per_m": -0.2, "outer_atoms_move_out_from_slab_middle_A": {"F": 0.06}}, "structure": {"cell": {"a": 7.506, "c": 7.316}, "sites": [["Ba", "3a", 0, 0, 0], ["Se", "3b", 0, 0, 0.5], ["F", "18h", 0.1176, 0.8824, 0.6639]], "relaxed_in": "r²SCAN", "starting_structure": "a calculated one from the Alexandria database", "slab": {"atoms": 40, "thickness_A": 18.8, "surface_cell": {"a": 4.97, "b": 6.52, "gamma": 102.3}}}, "ground_state": {"method": "r²SCAN", "program": "dft", "energy_above_hull_meV_per_atom": 44, "magnetic_order": "none"}, "notes_on_the_results": {"notes": ["The surface stress isn't converged with thickness: a thinner slab gives 0.1 N/m."]}, "run_times": {"this_property": ["The learned potential PET-OMat, first guess at the structure, which DFT may not use (8 atoms): 12 s on 4 vCPUs (Intel Xeon).", "The learned potential PET-OMat, screening and relaxations of candidate slabs, 3 runs (at most 128 atoms): from 58 s (1 face) to 9.8 min (13 faces) on 16 vCPUs (AMD EPYC), summing to 12 min.", "r²SCAN relaxation in a fixed cell, 6 runs (cell with vacuum): from 14 s (24 atoms, 12 k-points, 8 steps) to 41 s (48 atoms, 12 k-points, 9 steps) on 16 vCPUs (AMD EPYC), summing to 2.7 min.", "r²SCAN single point, 7 runs: from 4 s (8 atoms, 108 k-points) to 28 s (40 atoms, 4 k-points, cell with vacuum) on 4 vCPUs (AMD EPYC), summing to 88 s.", "r²SCAN single point, 5 runs (cell with vacuum): from 12 s (40 atoms, 9 k-points) to 21 s (64 atoms, 9 k-points) on 16 vCPUs (AMD EPYC), summing to 81 s.", "r²SCAN single point with band energies, 3 runs (cell with vacuum): from 34 s (40 atoms, 20 k-points, bands at 29 k-points) to 56 s (64 atoms, 9 k-points, bands at 16 k-points) on 16 vCPUs (AMD EPYC), summing to 2.1 min.", "r²SCAN single point with band energies, 2 runs (8 atoms, bands at 1 k-point): 5 s (54 k-points) and 5 s (80 k-points) on 4 vCPUs (AMD EPYC).", "HSE06 single point with band energies (8 atoms, 54 k-points, bands at 3 k-points): 15 s on 16 vCPUs (AMD EPYC).", "HSE06 single point, 3 runs (cell with vacuum): from 18 s (24 atoms, 6 k-points) to 42 s (40 atoms, 4 k-points) on 16 vCPUs (AMD EPYC), summing to 91 s.", "Together these used 5.4 vCPU-hours.", "These runs were for 3 cuts of its faces together."]}}